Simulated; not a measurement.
{"formula": "Ca4LaO(BO3)3", "space_group": "Cm", "property": "Seebeck coefficient against doping and temperature", "of": {"carriers": "electrons"}, "method": {"name": "Boltzmann equation at a constant relaxation time, on HSE06's bands with spin–orbit coupling, as our own script fitted them to its levels and r²SCAN's", "program": "The DFT code and BoltzTraP2 26.3.1", "known_error": "In our only tests with gaps over 1 eV in r²SCAN, on three oxides and TiCoSb, whose gaps reach 2.2 eV, it fell short of all 14 measured coefficients, typically by a third. Our checks add no k-points between the lines that a note describes, so a value can occasionally be off by several times what they show, above all where many bands cross near an edge, as in a supercell."}, "notes": ["Each mass is that of one parabolic band with as many electrons and the same conductivity or Seebeck coefficient.", "The values without an axis are for grains of all orientations side by side. In so low a symmetry the axes are the conductivity's principal ones, which are found anew at each doping and temperature.", "While one sign of carrier conducts, the coefficient depends on how the relaxation time changes with energy, and not on its length. The second set of values has scattering in proportion to the density of states, which in doped crystals missed measurements by more, nearly always falling short, and sometimes had the wrong sign.", "Doping only moves the Fermi level in the static crystal's bands, which is crude at 10²¹ per cm³. Phonon drag and polarons are left out, and whether the crystal can be so doped or so heated isn't calculated.", "The remaining notes are on the crystal's structure and ground state.", "The gap in r²SCAN is typically 20 to 30% too narrow, by our tests."], "structure": {"cell": {"a": 8.147, "b": 16.047, "c": 3.628, "beta": 101.4}, "sites": [["Ca", "4b", 0, 0.1144, 0], ["Ca", "4b", 0.1287, 0.3186, 0.3381], ["La", "2a", 0.3532, 0, 0.6652], ["B", "2a", 0.7412, 0, 0.3764], ["B", "4b", 0.3128, 0.1958, 0.7578], ["O", "2a", 0.1734, 0, 0.0818], ["O", "2a", 0.5683, 0, 0.279], ["O", "4b", 0.1601, 0.1687, 0.5588], ["O", "4b", 0.322, 0.2707, 0.9453], ["O", "4b", 0.326, 0.4252, 0.4247], ["O", "4b", 0.4554, 0.1485, 0.7631]], "relaxed_in": "r²SCAN", "starting_structure": "a measured one from the Crystallography Open Database"}, "values": {"net_doping_per_cm3": [1e+18, 1e+19, 1e+20, 1e+21], "seebeck_coefficient_microvolt_per_K": {"300 K": [-446, -256, -126, -31], "600 K": [-585, -389, -212, -67], "900 K": [-652, -454, -264, -97]}, "seebeck_coefficient_with_scattering_by_density_of_states_microvolt_per_K": {"300 K": [-376, -181, -23, -33], "600 K": [-482, -287, -113, -66], "900 K": [-563, -366, -185, -91]}, "seebeck_coefficient_by_axis_microvolt_per_K": {"best conducting": {"300 K": [-464, -275, -148, -38], "600 K": [-612, -416, -235, -78], "900 K": [-674, -476, -284, -106]}, "second": {"300 K": [-441, -249, -108, 0], "600 K": [-555, -359, -177, -14], "900 K": [-607, -409, -216, -33]}, "third": {"300 K": [-412, -219, -76, -35], "600 K": [-542, -347, -180, -74], "900 K": [-633, -436, -254, -126]}}, "conductivity_over_relaxation_time_1e18_per_ohm_m_s": {"300 K": [0.042, 0.41, 3.3, 19], "600 K": [0.03, 0.3, 2.7, 19], "900 K": [0.025, 0.25, 2.3, 19]}, "conductivity_over_relaxation_time_by_axis_1e18_per_ohm_m_s": {"best conducting": {"300 K": [0.058, 0.57, 5.3, 41], "600 K": [0.051, 0.5, 4.9, 42], "900 K": [0.047, 0.47, 4.6, 42]}, "second": {"300 K": [0.046, 0.45, 3.4, 11], "600 K": [0.029, 0.28, 2.4, 9.6], "900 K": [0.02, 0.2, 1.8, 8.5]}, "third": {"300 K": [0.022, 0.21, 1.1, 5.4], "600 K": [0.011, 0.11, 0.85, 5.2], "900 K": [0.008, 0.079, 0.71, 5.5]}}, "fermi_level_above_the_conduction_band_bottom_eV": {"300 K": [-0.07, 0.0, 0.09, 0.26], "600 K": [-0.21, -0.09, 0.04, 0.26], "900 K": [-0.39, -0.21, -0.02, 0.25]}, "conductivity_mass_in_electron_masses": {"300 K": [0.67, 0.69, 0.86, 1.5], "600 K": [0.93, 0.94, 1.0, 1.5], "900 K": [1.1, 1.1, 1.2, 1.5]}, "seebeck_mass_in_electron_masses": {"300 K": [0.69, 0.71, 1.0, 1.0], "600 K": [1.0, 1.0, 1.1, 1.1], "900 K": [1.1, 1.1, 1.2, 1.2]}, "highest_power_factor_over_relaxation_time_1e10_W_per_m_K2_s": {"300 K": 6.3, "600 K": 14, "900 K": 21}, "doping_at_that_power_factor_per_cm3": {"300 K": 3e+20, "600 K": 3e+20, "900 K": 4e+20}, "seebeck_coefficient_at_that_power_factor_microvolt_per_K": {"300 K": -96, "600 K": -147, "900 K": -162}, "with_a_coefficient_of_at_least_100_microvolt_per_K": {"highest_power_factor_over_relaxation_time_1e10_W_per_m_K2_s": {"300 K": 6.3}, "doping_at_that_power_factor_per_cm3": {"300 K": 2e+20}, "seebeck_coefficient_at_that_power_factor_microvolt_per_K": {"300 K": -100}}, "gap_of_these_bands_eV": 6.06}, "ground_state": {"method": "r²SCAN", "program": "dft", "energy_above_hull_meV_per_atom": 1, "magnetic_order": "none"}, "notes_on_the_results": {"notes": ["The bands are r²SCAN's, corrected by a fit to HSE06's own levels at 51 k-points. Near the edges the fit misses a point that is left out of it by about 14 meV, on average.", "The bands have a gap of 6.06 eV, against a gap of 4.95 eV in r²SCAN with spin–orbit coupling. HSE06 places f bands only roughly, so these results would be unreliable if the narrow f bands of La lay near a band edge, which this calculation doesn't tell.", "Within 0.3 eV of their bottom, the conduction bands have minima at Γ (one valley).", "The sums count the calculated bands' states within 1.2 eV of the band edges, with BoltzTraP2's limit on the Fermi function's argument (fd._FD_XMAX) set to 60. For the second set, our script finds the mean squared velocity at each energy in bins of 0.005 meV, on up to eight randomly shifted k-meshes.", "BoltzTraP2 interpolated the bands from 479 k-points that symmetry leaves distinct, and misses further points near the edges by about 1 meV. The crystal's lattice planes lie up to 8.0 Å apart, so each k-point near a band edge was put on a line of 16 across the zone, at right angles to those planes. As a check, the sums were repeated with lines of half as many, and with a Fourier series that is smoother from one line to the next, each time with other random shifts. That changes the given tables of Seebeck coefficients and conductivities by 1% or less, with a coefficient's size taken as at least 86 μV/K and at most 500.", "The highest power factor is sought among the dopings of 10¹⁷ to 10²¹ per cm³ that give the coefficient the carriers' own sign, and leave the Fermi level within 0.5 eV of the gap. At 300 K its coefficient is under 100 μV/K in size, so the carriers' own conduction of heat would leave a poor thermoelectric."]}, "run_times": {"this_property": ["r²SCAN+SOC single point with band energies, 9 runs (18 atoms, 48 k-points): from 20 s (bands at 5 k-points) to 5.3 min (bands at 111 k-points) on 16 vCPUs, summing to 13 min.", "Gaussian-process model of a hybrid's correction to the bands, 4 runs: 2 to 4 s each on 4 vCPUs (AMD EPYC), summing to 11 s.", "HSE06+SOC single point with band energies, 3 runs (18 atoms, 20 k-points, light settings): from 4.1 min (bands at 12 k-points) to 5.0 min (bands at 18 k-points) on 16 vCPUs (AMD EPYC), summing to 14 min.", "BoltzTraP2, band interpolation and Boltzmann transport, 3 runs (18 atoms, 22 bands): from 41 s to 41 s (both of those: 479 irreducible k-points) on 4 vCPUs (Intel Xeon), summing to 2.0 min.", "BoltzTraP2, band interpolation and search for valleys (18 atoms, 22 bands, 152 irreducible k-points): 4 s on 4 vCPUs (Intel Xeon).", "Together these used 7.4 vCPU-hours."]}}